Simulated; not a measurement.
{"property": "formation energy and charge levels of a defect in a 2D semiconductor or insulator", "host": "monolayer MoS₂ (2H) under 4% biaxial tension", "formula": "MoS2", "defect": "an adatom of N", "symbol": "N_ad", "series": ["Adatoms on monolayer MoS₂ under 4% biaxial tension, with what is put in changing", "N_ad in monolayer MoS₂, with the biaxial strain changing"], "method": "Plane-wave PAW DFT in our DFT code, on a free-standing monolayer that repeats only in its plane, with no symmetry and no vibrations. r²SCAN+rVV10 made 107 rough relaxations in a cell of 48 sites at one k-point, from different sites, remade bonds, random moves and net spins, and from the lowest neutral shapes among 120 relaxations in a learned potential. The search had no starts from the learned potential PET-MAD. In 3,051 other cases its starts gave a neutral form over 0.1 eV (4% of a typical gap) below the other first starts' in 1.0%, and such a form of another defect in 2.4%. That test covered only neutral states. r²SCAN+rVV10 relaxed the lowest few at each charge in the main cell of 108 sites at Γ, and HSE06, which has no dispersion here, relaxed the lowest few of those, and each charge's shape at the next. r²SCAN+rVV10 also tried HSE06's lowest. rev-vdW-DF2 relaxed only r²SCAN+rVV10's lowest, or failing that HSE06's. Each of these three functionals has its own lattice, which is strained and held. Forces were brought under 0.025 eV/Å. The charges from −2 to +2 were tried. The screened hybrid is a single point on HSE06's structure. It is r²SCAN with a share of exact exchange that follows the sheet's calculated screening, from 5% at short range to 100% at long range. Spin–orbit coupling is only in the values that name it, which are single points with any moment along the normal. Each listed charge's lowest state in the main cell was tested by our DFT code's search for lower electronic states. A charged cell is corrected to a lone defect by our own form of the dielectric-slab correction (after Komsa and others, Phys. Rev. X 4, 031044), with r²SCAN+rVV10's static polarisabilities and the far atoms' potentials.", "lab_check_and_known_error": "This kind missed its lab check for levels, sites and ionisation energies, and passed it for the type of doping. The levels were measured by tunnelling in Mo and W dichalcogenides on substrates, while these sheets are free, and are themselves uncertain by 0.1 to 0.35 eV. With spin–orbit shifts added, HSE06's one-electron levels missed 21 measured depths by 0.30 eV on average (14% of the gap, against a mark of 10%), mostly by being shallower, and ordered 87% of clearly different pairs rightly. Its charge transition levels missed 12 by 0.29 eV (15%), the screened hybrid's by 0.27 (14%), and both ordered only 55% rightly. HSE06 had the measured type of doping in 24 of 26 cases, and the site, shape or spin in 10 of 14, some of them measured on thicker crystals, and two hosts' ionisation energies missed by 3% on average. Before doubtful measurements were set aside those were 25 of 29, 10 of 15 and, for three hosts, 6%. No formation energy was checked against a measurement. In r²SCAN+rVV10, and mostly in Mo and W dichalcogenides, a cell about twice as large moved formation energies and levels by 0.02 eV on average (under 1% of the mean energy or gap), though a shallow carrier's can move by 0.2. In that functional VASP repeated 49 formation energies to 0.02 eV on average (0.7% of their mean size), and 99 levels to under 0.01 eV (0.3% of the gap). In 59 cases from across this kind, a search with three times the starts found an HSE06 state that was over 0.1 eV lower (4% of a typical gap) at 10 of 195 charges, by up to 0.85 eV, though at none in a Mo or W dichalcogenide.", "definitions": "A defect counts as named while its guests stay near their sites and no other atom leaves its own by most of a bond. Other defects of the same atoms, such as swaps, weren't searched in full. Charge transition levels are thermodynamic, between the lowest shapes and spins found at each charge, and include the weakly screened energy of charging a sheet in vacuum. Of the band gaps, only the screened hybrid's and G₀W₀'s have that energy too, so a level just beyond another method's edge (a negative depth) can be inside a free sheet's gap. The screened hybrid's depths can be a few tenths of an eV too large, as its gap is mostly wider than G₀W₀'s and lacks spin–orbit coupling. A substrate or a dielectric would narrow the gap, and make donors and acceptors shallower. A carrier spreads over the cell if its mean weight on the outer half of the atoms is over 60% of that on all. A charge that is only such a carrier isn't counted, and a method that doesn't hold a charge has no value for its levels. A defect that is positive at mid-gap acts as a donor, and one that is negative as an acceptor, while a neutral one may still be a deep trap. There two charges are given where a level lies within 0.1 eV, and a neutral defect's spread carrier counts as given up. The screening length is 2π times the in-plane polarisability. One-electron levels are Kohn–Sham eigenvalues above that method's valence band, aligned by the far atoms with no charge correction. They're among the ten bands on either side of the last filled one, less those that spread over the cell. Without spin or spin–orbit coupling each holds two electrons. HSE06's solid reservoirs have r²SCAN+rVV10's cells, which are scaled to its own minimum unless they hold layers, chains or molecules. In a limit that is rich in one of the host's elements, the monolayer sets the other's, and no further compound is considered. A method in which the monolayer is unstable against its elements has no such limits. Heights count from the bent sheet, and nearest atoms are in Å from the defect's middle, with z along the normal. Moments are Hirshfeld's. A small v is a vacancy.", "notes": ["In HSE06 and r²SCAN+rVV10 neutral N_ad is metastable, since the same atoms are lower as another defect, which is described at the end. No barrier between them was calculated, and no other neutral value is of that form.", "At the charge +2, r²SCAN+rVV10 didn't hold a further hole at the defect.", "At the charge -2, r²SCAN+rVV10 didn't hold a further electron at the defect.", "In HSE06 the charge -1 is stable over less than 0.15 eV, which is within the method's error."], "host_values": {"lattice_constants_Å": {"HSE06": [3.276], "r²SCAN+rVV10": [3.299], "rev-vdW-DF2": [3.297]}, "bonds_in_HSE06_Å": {"Mo–S": [2.42]}, "band_gap_eV": {"HSE06": 1.29, "screened hybrid": 1.76, "r²SCAN+rVV10": 0.88, "rev-vdW-DF2": 0.9, "r²SCAN+rVV10 with spin–orbit coupling": 0.88}, "valence_band_from_the_vacuum_eV": {"HSE06": -6.16, "screened hybrid": -6.36, "r²SCAN+rVV10": -5.9, "rev-vdW-DF2": -5.94, "r²SCAN+rVV10 with spin–orbit coupling": -5.9}, "static_screening_length_in_r²SCAN+rVV10_Å": 46.4, "formation_energy_eV_per_formula_unit": {"HSE06": -2.77, "r²SCAN+rVV10": -2.63, "rev-vdW-DF2": -2.54}}, "formation_energy_when_neutral_eV": {"caution": "Some of these results are doubtful; see the notes after them.", "from N₂ gas": {"HSE06": 3.71, "r²SCAN+rVV10": 3.29, "rev-vdW-DF2": 3.19}, "notes_on_the_results": {"caution": ["At the charge 0 the same atoms were 0.6 eV lower as another defect, in HSE06, which isn't counted."]}}, "energy_released_as_the_free_neutral_atom_joins_the_sheet_eV": {"HSE06": 1.19, "r²SCAN+rVV10": 1.5, "rev-vdW-DF2": 1.97}, "charge_with_the_Fermi_level_at_mid_gap": {"HSE06": "0", "screened hybrid": "0", "r²SCAN+rVV10": "0", "rev-vdW-DF2": "0"}, "charges_stable_within_the_gap": {"HSE06": [1, 0, -1], "screened hybrid": [1, 0, -1]}, "charge_transition_levels": [{"transition": "(+1/0)", "caution": "Some of these results are doubtful; see the notes after them.", "from_the_vacuum_eV": {"HSE06": -5.76, "screened hybrid": -5.8, "r²SCAN+rVV10": -5.78, "rev-vdW-DF2": -5.79, "r²SCAN+rVV10 with spin–orbit coupling": -5.78}, "above_the_valence_band_eV": {"HSE06": 0.4, "screened hybrid": 0.57, "r²SCAN+rVV10": 0.12, "rev-vdW-DF2": 0.15, "r²SCAN+rVV10 with spin–orbit coupling": 0.12}, "below_the_conduction_band_eV": {"HSE06": 0.89, "screened hybrid": 1.19, "r²SCAN+rVV10": 0.76, "rev-vdW-DF2": 0.75, "r²SCAN+rVV10 with spin–orbit coupling": 0.75}, "notes_on_the_results": {"caution": ["At the charge +1 the same atoms were 0.5 eV lower as another defect, in r²SCAN+rVV10's rough search, which isn't counted. At the charge 0 the same atoms were 0.6 eV lower as another defect, in HSE06, which isn't counted."]}}, {"transition": "(0/-1)", "caution": "Some of these results are doubtful; see the notes after them.", "from_the_vacuum_eV": {"HSE06": -4.96, "screened hybrid": -4.97, "r²SCAN+rVV10": -5.02, "rev-vdW-DF2": -5.11, "r²SCAN+rVV10 with spin–orbit coupling": -5.02}, "above_the_valence_band_eV": {"HSE06": 1.2, "screened hybrid": 1.39, "r²SCAN+rVV10": 0.88, "rev-vdW-DF2": 0.83, "r²SCAN+rVV10 with spin–orbit coupling": 0.87}, "below_the_conduction_band_eV": {"HSE06": 0.09, "screened hybrid": 0.36, "r²SCAN+rVV10": 0.0, "rev-vdW-DF2": 0.07, "r²SCAN+rVV10 with spin–orbit coupling": 0.0}, "notes_on_the_results": {"caution": ["At the charge 0 the same atoms were 0.6 eV lower as another defect, in HSE06, which isn't counted. At the charge -1 the same atoms were 0.2 eV lower as another defect, in r²SCAN+rVV10's rough search, which isn't counted."]}}], "agreement_of_the_methods": "HSE06, r²SCAN+rVV10 and rev-vdW-DF2 agree on the sign of the formation energy from the elements, and span 0.52 eV, or 14% of the largest. HSE06, screened hybrid, r²SCAN+rVV10 and rev-vdW-DF2 agree on its charge at mid-gap. From the vacuum, the 4 functionals' (+1/0) levels span 0.04 eV, or 3% of HSE06's gap. From the vacuum, the 4 functionals' (0/-1) levels span 0.15 eV, or 12% of HSE06's gap.", "states": [{"charge": 1, "method": "HSE06", "net_spin_μB": 0, "structure": "One N lies 1.45 Å from the sheet's middle plane, with 1 S at 1.58 Å and 2 Mo at 1.99 and 2.37 Å. Of the host's atoms, these have drawn apart: Mo–S from 2.42 to 3.16 Å.", "Bader_charges_e": ["N -1.33"], "one_electron_levels_in_the_gap_eV": {"HSE06": ["1.03: empty, 58% on Mo, 32% on S, 10% on N"], "r²SCAN+rVV10 with spin–orbit coupling": ["0.56 (×2): empty"]}, "charge_correction_eV": 0.71, "nearest_atoms": ["N 0.00 0.00 1.54", "S -1.55 0.03 1.86", "Mo 0.88 1.08 0.12", "Mo -0.89 -1.76 0.23", "S 2.61 0.12 1.55", "S 0.83 -2.77 1.62", "S -0.91 0.17 -1.26", "S 0.81 3.00 1.57", "Mo -2.67 1.15 0.08", "Mo 2.47 -1.78 0.07"], "next_states_found": [{"higher_by_eV": {"HSE06": 0.49}, "net_spin_μB": 2, "structure": "One S lies 0.62 Å outwards and 0.75 Å sideways from a site of S, with 1 N at 1.59 Å and 1 Mo at 2.44 Å. From it, that site's other neighbours are 2 Mo at 3.19 Å. One N lies 0.17 Å inwards and 0.63 Å sideways from a site of S, with 1 S at 1.59 Å and 2 Mo at 2.11 Å."}]}, {"charge": 0, "method": "HSE06", "net_spin_μB": 1, "structure": "One N lies 1.45 Å from the sheet's middle plane, with 1 S at 1.59 Å and 2 Mo at 2.09 and 2.17 Å. Of the host's atoms, these have drawn apart: Mo–S from 2.42 to 2.96 Å and Mo–S from 2.42 to 3.12 Å.", "largest_moments_μB": ["S 0.47", "Mo 0.16", "N 0.13", "Mo 0.08"], "Bader_charges_e": ["N -1.41"], "one_electron_levels_in_the_gap_eV": {"HSE06": ["0.04: up, filled, 58% on Mo, 37% on S, 5% on N", "1.18: down, empty, 54% on Mo, 41% on S, 5% on N"], "r²SCAN+rVV10 with spin–orbit coupling": ["0.05 (×2): filled", "0.64: empty"]}, "nearest_atoms": ["N 0.00 0.00 1.52", "S -1.39 0.58 2.03", "Mo 0.99 1.19 0.11", "Mo -0.60 -1.56 0.14", "S 2.70 0.29 1.55", "S 1.03 -2.59 1.57", "S -0.76 0.36 -1.30", "Mo -2.54 1.37 0.07", "S 0.93 3.13 1.58", "Mo 2.62 -1.59 0.02", "S -2.33 -2.50 1.59"], "next_states_found": [{"higher_by_eV": {"HSE06": 0.04}, "net_spin_μB": 1, "structure": "One N lies 1.35 Å from the sheet's middle plane, with 1 S at 1.60 Å and 2 Mo at 2.02 and 2.24 Å. Of the host's atoms, these have drawn apart: Mo–S from 2.42 to 3.21 Å."}, {"higher_by_eV": {"HSE06": 0.23}, "net_spin_μB": 1, "structure": "One N lies 1.49 Å beyond the sheet's outer plane of atoms, in line with a site of S along the normal, with 1 S at 1.53 Å."}]}, {"charge": -1, "method": "HSE06", "net_spin_μB": 0, "structure": "One N lies 1.34 Å from the sheet's middle plane, with 1 S at 1.64 Å and 2 Mo at 2.04 Å. Of the host's atoms, these have drawn apart: Mo–S from 2.42 to 3.09 Å and Mo–S from 2.42 to 3.10 Å.", "Bader_charges_e": ["N -1.35"], "one_electron_levels_in_the_gap_eV": {"HSE06": ["0.36: filled, 45% on Mo, 33% on S, 21% on N", "0.52: filled, 62% on S, 30% on Mo, 8% on N"], "r²SCAN+rVV10 with spin–orbit coupling": ["0.32 (×2): filled", "0.49 (×2): filled"]}, "charge_correction_eV": 0.7, "nearest_atoms": ["N 0.00 0.00 1.41", "S -1.29 0.74 2.11", "Mo -0.52 -1.51 0.13", "Mo 1.05 1.20 0.12", "S 2.77 0.32 1.57", "S 1.11 -2.56 1.57", "S -0.72 0.42 -1.31", "Mo -2.48 1.43 0.09", "S 0.98 3.16 1.58", "S -2.25 -2.43 1.58", "Mo 2.69 -1.56 0.03"], "next_states_found": [{"higher_by_eV": {"HSE06": 0.23}, "net_spin_μB": 0, "structure": "One N lies 1.49 Å beyond the sheet's outer plane of atoms, in line with a site of S along the normal, with 1 S at 1.47 Å."}, {"higher_by_eV": {"HSE06": 0.43}, "net_spin_μB": 0, "structure": "One N lies 0.33 Å beyond the sheet's outer plane of atoms, with 1 S at 1.57 Å and 1 Mo at 2.00 Å. Of the host's atoms, these have drawn apart: Mo–S from 2.42 to 3.05 Å."}]}], "lowest_neutral_shapes_of_the_search": [{"method": "r²SCAN+rVV10, roughly, in the small cell", "above_the_lowest_eV": 0.0, "net_spin_μB": 1, "structure": "One N lies 1.45 Å from the sheet's middle plane, with 1 S at 1.60 Å and 2 Mo at 2.10 and 2.18 Å. Of the host's atoms, these have drawn apart: Mo–S from 2.44 to 2.97 Å and Mo–S from 2.44 to 3.12 Å."}, {"method": "r²SCAN+rVV10, roughly, in the small cell", "above_the_lowest_eV": 0.03, "net_spin_μB": 1, "structure": "One N lies 1.39 Å from the sheet's middle plane, with 1 S at 1.61 Å and 2 Mo at 2.04 and 2.21 Å. Of the host's atoms, these have drawn apart: Mo–S from 2.44 to 3.22 Å."}, {"method": "r²SCAN+rVV10, roughly, in the small cell", "above_the_lowest_eV": 0.19, "net_spin_μB": 1, "structure": "One N lies 0.25 Å beyond the sheet's outer plane of atoms, with 1 S at 1.59 Å and 1 Mo at 2.05 Å. Of the host's atoms, these have drawn apart: Mo–S from 2.44 to 3.18 Å."}, {"method": "r²SCAN+rVV10, roughly, in the small cell", "above_the_lowest_eV": 0.21, "net_spin_μB": 1, "structure": "One N lies 0.35 Å beyond the sheet's outer plane of atoms, with 1 S at 1.59 Å and 1 Mo at 2.10 Å. Of the host's atoms, these have drawn apart: Mo–S from 2.44 to 3.18 Å."}], "the_same_neutral_atoms_as_another_defect": {"lower_by_eV": {"HSE06": 0.63, "r²SCAN+rVV10": 0.58}, "method": "HSE06", "net_spin_μB": 1, "structure": "One S lies 0.94 Å outwards and 0.58 Å sideways from a site of S, with 1 N at 1.66 Å and 1 Mo at 2.48 Å. From it, that site's other neighbours are 2 Mo at 3.39 Å. One N lies 0.49 Å inwards and 0.23 Å sideways from a site of S, with 1 S at 1.66 Å and 3 Mo at 2.07 and 2.09 (×2) Å."}, "run_times": ["r²SCAN+rVV10 single point in our DFT code (48 atoms): 20 s on 4 vCPUs (AMD EPYC).", "r²SCAN+rVV10 rough relaxations of the search, up to eight in turn, in our DFT code, 22 runs (49 atoms): 42 to 2,195 s each on 4 vCPUs (AMD EPYC 9755).", "relaxations with a learned potential, and not DFT (49 atoms): 4 s on one shared H100.", "r²SCAN+rVV10 single point in our DFT code, 5 runs (108 to 109 atoms): 31 to 144 s each on 16 vCPUs (AMD EPYC, AMD EPYC 9755, Intel Xeon 6975P-C).", "r²SCAN+rVV10 relaxation in our DFT code, 13 runs (109 atoms): 89 to 649 s each on 16 vCPUs (AMD EPYC 9755, Intel Xeon 6975P-C).", "HSE06 single point in our DFT code (108 atoms): 15 s on one H200.", "HSE06 relaxation in our DFT code, 10 runs (109 atoms): 13 to 35 s each on one H100.", "r²SCAN+rVV10 search for a lower electronic state in our DFT code, 5 runs (109 atoms): 345 to 781 s each on 16 vCPUs (AMD EPYC 9755, Intel Xeon 6975P-C).", "HSE06 search for a lower electronic state in our DFT code, 5 runs (109 atoms): 44 to 58 s each on one H100.", "screened hybrid single point in our DFT code (108 atoms): 25 s on one H200.", "screened hybrid single point with a search for a lower electronic state in our DFT code, 3 runs (109 atoms): 39 to 136 s each on one H100.", "rev-vdW-DF2 single point in our DFT code (108 atoms): 54 s on 16 vCPUs (Intel Xeon).", "rev-vdW-DF2 relaxation with a search for a lower electronic state in our DFT code, 3 runs (109 atoms): 101 to 448 s each on 16 vCPUs (AMD EPYC 9755, Intel Xeon 6975P-C).", "r²SCAN+rVV10 spin–orbit single point in our DFT code (108 atoms): 10 s on one H200.", "r²SCAN+rVV10 spin–orbit single point with a search for a lower electronic state in our DFT code, 3 runs (109 atoms): 18 to 39 s each on one H100."]}